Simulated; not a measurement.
{"title": "A matched pair for the selective deposition of HfO₂: Hf(NMe₂)₄, with pyridine as the inhibitor, on W(110) and on hydroxylated Si₃N₄", "precursor": "Hf(NMe₂)₄ [tetrakis(dimethylamido)hafnium]", "inhibitor": "pyridine", "co-reactant": "H₂O [water]", "series": ["Selective deposition: Hf(NMe₂)₄ [tetrakis(dimethylamido)hafnium], after each inhibitor, on two surfaces. The first is bare W(110), and the second is β-Si₃N₄(0001) with 6.0 OH and 6.0 NH per nm²", "Selective deposition: Hf(NMe₂)₄ [tetrakis(dimethylamido)hafnium], after pyridine, on two surfaces. The first is bare W(110), and the second is each member in turn"], "method": "Plane-wave PAW DFT, on periodic slabs. Learned potentials quenched any glass and proposed the poses and paths, and r²SCAN+rVV10 refined the lowest, so it gives the structures, bond lengths and charges. The other functionals' energies are single points on those structures, with hybrids only where the slab has a gap. A lower pose or path may exist, and only a few sorts of first reaction were searched. On a layer those were up to three sorts at what is left of the surface, and one attack on the inhibitor.", "known_errors": "Such calculations failed our test of whether they predict a measured selectivity. A kinetic rule, which we fixed beforehand, turned their energies into a call of growth on one surface, on the other, or with no selectivity. It was right for 22 of 50 published cases (44%), where always saying “no selectivity” is right for 25. Of the 25 selective cases it got 6 and had 3 backwards, and it called 9 of the other 25 selective. Where all the functionals agreed it was right for 19 of 38. On 24 further cases it got 11, as does that same guess. This tests the slabs, the energies and that rule together, and says nothing of any one energy's accuracy. The simpler comparisons of rates that are given here weren't tested themselves, and neither they nor the methods' agreement should be read as a forecast of whether or where a film grows. Each surface is one small, ideal patch, which is taken to stay as it is. A rate is that of the most reactive site that was found, however scarce, so a face with few such sites can seem as reactive as one with many. Steps, grain boundaries, dirt, later reactions, the precursor's decomposition in the gas and the growth of nuclei are left out, so a ratio of first steps' rates isn't a film's selectivity. This method's transition states missed our check against measurements: r²SCAN+rVV10 put 18 of 19, mostly of small molecules on silicon and metals, lower against the gas than experiments do, and was off by 0.38 eV on average (76% of their mean size, or 3.7 decades in a rate at 250 °C), and rev-vdW-DF2 by 0.30 eV (59%). A second check judged r²SCAN+rVV10's mean errors by pass marks that we fixed beforehand. Its measurements are mostly of small molecules, and its desorptions mostly of weakly bound ones, near 200 K. The 55 free-energy barriers to desorption from metals were 22% off, mostly too high, which passes, but is no better than guessing one value for all (rev-vdW-DF2 was 30% off, mostly too low, and misses). Without Au and Ag r²SCAN+rVV10's error is 32%, which would miss. The 31 on bare oxides and graphite were 18% off, which passes (rev-vdW-DF2 was 29% off, and misses). The 20 prefactors of desorption were 1.5 decades off, mostly too high, which only just passes, but is no better than guessing one value for all. The 16 free-energy barriers to a first reaction on metals were 26% off, mostly too low, which misses (rev-vdW-DF2 was 26% off, mostly too low, and misses). The 14 free-energy barriers to a layer's decomposition on metals were 51% off, mostly too high, which misses, and is no better than guessing one value for all (rev-vdW-DF2 was 50% off, and misses). The worst was four times too high, in a perfect layer that left its fragments no free site, and 3 more layers gave no value. The 10 chances that a precursor reacts at a collision were 4.2 decades off, too high in 8, which misses, and is no better than guessing one value for all (rev-vdW-DF2 was 4.0 decades off, too high in 8, and misses). About half of those references are our estimates from the dose that saturates a face, whereas the calculation is for its best site. The 12 chances that H₂ or CH₄ reacts at a collision with a metal were 1.6 decades off, too high in 12, which passes (rev-vdW-DF2 was 1.0 decades off, too high in 10, and passes). The 43 full layers' densities were 27% off, which misses. On metals the outcome was right for 42 of 43 molecules that react on heating, and 18 of 27 that leave whole, which misses. Another 5 of its slowest cases hadn't ended. No rate was checked for a precursor of Mo, Ru or Hf, on a native oxide, or for any precursor on a layer. The hydroxylated Si₃N₄ slab isn't in its lowest form. The values here count from the slab as it was prepared, unless they say otherwise.", "definitions": "Energies are electronic ones, in eV, with no zero-point term. A binding energy, a top and a reaction energy count from the surface and the molecule apart, and are negative where they lie lower. A reaction's top is its highest saddle, or what stands in for one, and its products may lie higher still. Its barrier is that top above the whole molecule's bound state, as it's given. No barrier was searched between that state and the gas or a path's start, so the desorption barrier is taken as the binding's size. A reaction's values are those of the site where its path was followed, and its product may lie lower at another. A table of the fastest reaction's rates takes each method's own fastest at each temperature. But on a layer each reaction's way in from the gas was followed too, and gives the top where it's the harder step. A layer's loss counts from the intact layer, with any co-reactant apart. It's that of one of the better-held molecules, so a weaker one may go sooner, and the last ones later. A method that has no value for it is given r²SCAN+rVV10's in the fates. Those and the uptakes are a freshly dosed layer's, before any co-reactant. A star marks what is bound to the surface, and ·H a molecule or ligand that has taken up a hydrogen.", "rates": {"about": "Rates are by transition-state theory, from each named method's energies on r²SCAN+rVV10's structures, with a value for each temperature. The spread is the range of the methods' logarithms. rev-vdW-DF2 and optB88-vdW are close kin, so their agreement shows little. Gases are ideal, with their translation, rigid rotation, symmetry number and spin. Calculated vibrations are r²SCAN+rVV10's harmonic ones, of the whole molecule and of the surface's light atoms that it engages. A small imaginary one counts as real, and any under 50 cm⁻¹ is raised to that. Estimated vibrations come from a rule of ours, which turns a gas's rigid motions into soft vibrations and is fitted to calculated ones, so their prefactors are only typical ones. On 919 calculated states, most of them outside that fit, it misses the free energy's thermal part by 12% on average (about 13-fold in a rate at 280 °C), and by far more with bulky ligands, so it's shifted to match a like calculated state where there is one. For a bulky precursor that is bonded or reacting on an insulator's layer, that shift instead comes from fits of ours to how tightly its structure is held, made on about 4,000 calculated states. With each face left out in turn, they miss those states' thermal part by 5% on average (about threefold in a rate at 250 °C). They're less sure in the most crowded states, and at a top that is no saddle. On a conductor's layer the same fits are used, and are less sure, since they were made on insulators. They're corrected there by half of their mean miss on the clean face, for that precursor or else for others. Every site is taken to cover 0.2 nm², to match the calculated one, to ignore its neighbours and to trap each molecule that strikes it while it's empty. Desorption follows from that by detailed balance. “At once” marks a constant over kT/h, about 10¹³ s⁻¹, where this theory fails and no spread is given. A reaction's rate is how fast an unreacted site is converted for good, if that were its only reaction. A product can fall back until its by-product leaves, or until a further step uses it up, which is assumed to take a second. Only the time that a site spends unreacted is counted, so a rate can exceed that step's. A layer's group that leaves as a molecule counts as lost only once it's in the gas. An H atom that splits off an arriving molecule on a metal is assumed not to return. The rate includes the wait for a molecule, so it can't exceed the collisions, and methods that all reach that limit may still differ on the barrier. Tunnelling, other conformers and a weakly bound molecule's free gliding are left out, so the spread isn't the whole error. These are single steps on an ideal face, and not rates of growth.", "celsius": [150, 250, 350], "pressures_Pa": {"inhibitor": 100, "co-reactant": 100}}, "surfaces": {"W(110)": {"is": "bare W(110)", "work_function_eV": {"r²SCAN+rVV10": 4.99}}, "hydroxylated Si₃N₄": {"is": "β-Si₃N₄(0001) with 6.0 OH and 6.0 NH per nm²", "note": "The crystal's own narrow channels run straight through the slab, to its held back. Its lowest empty level lies at its back.", "slab's_band_edges_from_the_vacuum_eV": {"r²SCAN+rVV10": {"highest_filled": -6.61, "lowest_empty": -1.92}, "HSE06-D3(BJ)": {"highest_filled": -7.25, "lowest_empty": -2.17}}}}, "precursor_on_the_clean_surfaces": {"W(110)": {"cell": "1.13 nm², 64 atoms before the gas, 3×3 k-points and 510 eV", "whole_molecule": {"held_by": "3 bonds between its Hf and the face's W and 3 bonds between its N and the face's W", "shortest_distances_Å": {"its Hf to the face's W": 2.97, "its N to the face's W": 2.3}, "its_most_stretched_bond": "Hf–N, by 7%", "bader_charge_of_the_bound_molecule_e": -0.37, "binding_energy_eV": {"r²SCAN+rVV10": -4.02, "rev-vdW-DF2": -3.41, "optB88-vdW": -3.36, "spread": "0.66 eV (16%)"}, "vibrations": "calculated", "desorption": {"log10_prefactor_per_second_at_250_C": 23.8, "log10_rate_constant_per_second": {"r²SCAN+rVV10": [-23.7, -14.6, -8.5], "rev-vdW-DF2": [-16.6, -8.8, -3.6], "optB88-vdW": [-15.9, -8.3, -3.2], "spread": [7.8, 6.3, 5.3]}}}, "fastest_reaction_by_r²SCAN+rVV10_at_250_C": {"equation": "Hf(NMe₂)₄ → C₈H₂₃HfN₄* + H*, by C–H scission", "sort": "scission of one of its C–H bonds", "lengths_at_its_top_Å": {"C–H, parting": 1.48}, "bader_charge_of_the_gas's_atoms_at_its_end_e": -1.24, "barrier_eV": {"r²SCAN+rVV10": 0.4, "rev-vdW-DF2": 0.37, "optB88-vdW": 0.44, "spread": "0.07 eV (18%)"}, "top_eV": {"r²SCAN+rVV10": -3.62, "rev-vdW-DF2": -3.04, "optB88-vdW": -2.92, "spread": "0.70 eV (19%)"}, "reaction_energy_eV": {"r²SCAN+rVV10": -4.89, "rev-vdW-DF2": -4.13, "optB88-vdW": -3.96, "spread": "0.93 eV (19%)"}, "vibrations": "calculated", "log10_prefactor_per_second_at_250_C": 13.2}, "log10_rate_of_the_fastest_reaction_per_site_per_second": {"r²SCAN+rVV10": [4.1, 4.1, 4.0], "rev-vdW-DF2": [4.1, 4.1, 4.0], "optB88-vdW": [4.1, 4.1, 4.0], "spread": [0.0, 0.0, 0.0]}, "other_reactions": [{"equation": "Hf(NMe₂)₄ → Hf(NMe₂)₃* + NMe₂*", "doubts": ["Some of these results are doubtful; see the notes after them."], "r²SCAN+rVV10": {"top_eV": -3.58, "reaction_energy_eV": -4.24}, "notes_on_the_results": {"doubts": ["At 250 °C its product mostly falls back.", "One of its bonds parts where no saddle was located, so its saddle is that of another stage."]}}]}, "hydroxylated Si₃N₄": {"cell": "1.50 nm², 150 atoms before the gas, 1×1 k-points and 540 eV", "whole_molecule": {"held_by": "2 hydrogen bonds between its N and the face's H", "shortest_distances_Å": {"its N to the face's H": 1.76}, "binding_energy_eV": {"r²SCAN+rVV10": -1.04, "rev-vdW-DF2": -0.86, "optB88-vdW": -1.18, "HSE06-D3(BJ)": -1.03, "ωB97M-V": -1.05, "spread": "0.32 eV (31%)"}, "vibrations": "calculated", "desorption": {"log10_prefactor_per_second_at_250_C": 20.6, "log10_rate_constant_per_second": {"r²SCAN+rVV10": [9.3, 11.5, 12.9], "rev-vdW-DF2": [11.4, "at once", "at once"], "optB88-vdW": [7.6, 10.1, 11.8], "HSE06-D3(BJ)": [9.4, 11.6, 13.0], "ωB97M-V": [9.2, 11.4, 12.8], "spread": [3.8, null, null]}}}, "fastest_reaction_by_r²SCAN+rVV10_at_250_C": {"equation": "O–H* + Hf(NMe₂)₄ → O–Hf(NMe₂)₃* + HNMe₂", "doubts": ["Some of these results are doubtful; see the notes after them."], "sort": "exchange of its NMe₂ with the face's O–H", "lengths_at_its_top_Å": {"O–H, parting": 1.16, "H–N, forming": 1.34, "Hf–O, forming": 3.83}, "barrier_eV": {"r²SCAN+rVV10": 0.08, "rev-vdW-DF2": -0.01, "optB88-vdW": 0.05, "HSE06-D3(BJ)": 0.03, "ωB97M-V": 0.19, "spread": "0.20 eV"}, "top_eV": {"r²SCAN+rVV10": -0.95, "rev-vdW-DF2": -0.87, "optB88-vdW": -1.14, "HSE06-D3(BJ)": -1.0, "ωB97M-V": -0.86, "spread": "0.28 eV (29%)"}, "reaction_energy_with_the_by_product_in_the_gas_eV": {"r²SCAN+rVV10": -1.59, "rev-vdW-DF2": -1.44, "optB88-vdW": -1.69, "HSE06-D3(BJ)": -1.73, "ωB97M-V": -1.68, "spread": "0.29 eV (18%)"}, "desorption_barrier_of_the_by_product_eV": {"r²SCAN+rVV10": 0.32, "rev-vdW-DF2": 0.21, "optB88-vdW": 0.32, "HSE06-D3(BJ)": 0.19, "ωB97M-V": 0.33, "spread": "0.14 eV (44%)"}, "vibrations": "calculated", "notes_on_the_results": {"doubts": ["Another proposed path, which might be lower, came to nothing in DFT."]}}, "log10_rate_of_the_fastest_reaction_per_site_per_second": {"r²SCAN+rVV10": [4.1, 4.1, 4.0], "rev-vdW-DF2": [4.1, 4.1, 3.7], "optB88-vdW": [4.1, 4.1, 4.0], "HSE06-D3(BJ)": [4.1, 4.1, 4.0], "ωB97M-V": [4.1, 4.1, 3.7], "spread": [0.0, 0.0, 0.3]}, "other_reactions": [{"equation": "N–H* + Hf(NMe₂)₄ → N–Hf(NMe₂)₃* + HNMe₂", "doubts": ["Some of these results are doubtful; see the notes after them."], "r²SCAN+rVV10": {"top_eV": -0.35}, "notes_on_the_results": {"doubts": ["Its top is a constrained structure, and no saddle."]}}]}}, "inhibitor_on_the_clean_surfaces": {"W(110)": {"cell": "1.13 nm², 64 atoms before the gas, 3×3 k-points and 510 eV", "whole_molecule": {"held_by": "1 bond between its N and the face's W and 9 bonds between its C and the face's W", "shortest_distances_Å": {"its N to the face's W": 2.08, "its C to the face's W": 2.19}, "its_most_stretched_bond": "N–C, by 6%", "bader_charge_of_the_bound_molecule_e": -1.25, "binding_energy_eV": {"r²SCAN+rVV10": -3.34, "rev-vdW-DF2": -2.88, "optB88-vdW": -2.62, "spread": "0.72 eV (22%)"}, "vibrations": "calculated", "desorption": {"log10_prefactor_per_second_at_250_C": 18.5, "log10_rate_constant_per_second": {"r²SCAN+rVV10": [-21.6, -13.9, -8.7], "rev-vdW-DF2": [-16.1, -9.5, -5.0], "optB88-vdW": [-12.9, -6.9, -2.9], "spread": [8.7, 7.0]}}}, "fastest_reaction_by_r²SCAN+rVV10_at_250_C": {"equation": "pyridine → C₅H₄N* + H*, by C–H scission", "doubts": ["Some of these results are doubtful; see the notes after them."], "sort": "scission of one of its C–H bonds", "lengths_at_its_top_Å": {"C–H, parting": 1.65}, "bader_charge_of_the_gas's_atoms_at_its_end_e": -1.91, "barrier_eV": {"r²SCAN+rVV10": 0.79, "rev-vdW-DF2": 0.72, "optB88-vdW": 0.75, "spread": "0.07 eV (9%)"}, "top_eV": {"r²SCAN+rVV10": -2.56, "rev-vdW-DF2": -2.16, "optB88-vdW": -1.87, "spread": "0.69 eV (27%)"}, "reaction_energy_eV": {"r²SCAN+rVV10": -3.61, "rev-vdW-DF2": -3.11, "optB88-vdW": -2.83, "spread": "0.78 eV (22%)"}, "vibrations": "calculated", "log10_prefactor_per_second_at_250_C": 13.5, "notes_on_the_results": {"doubts": ["By r²SCAN+rVV10 at 250 °C its H could return within a second, so its rate holds only if that H is carried off."]}}, "log10_rate_of_the_fastest_reaction_per_site_per_second": {"r²SCAN+rVV10": [5.2, 5.4, 5.4], "rev-vdW-DF2": [5.4, 5.4, 5.4], "optB88-vdW": [5.3, 5.4, 5.4], "spread": [0.2, 0.0, 0.0]}}, "hydroxylated Si₃N₄": {"cell": "1.50 nm², 150 atoms before the gas, 1×1 k-points and 540 eV", "whole_molecule": {"held_by": "1 hydrogen bond between its N and the face's H", "shortest_distances_Å": {"its N to the face's H": 1.6}, "bader_charge_of_the_bound_molecule_e": 0.09, "binding_energy_eV": {"r²SCAN+rVV10": -0.8, "rev-vdW-DF2": -0.77, "optB88-vdW": -0.89, "HSE06-D3(BJ)": -0.83, "ωB97M-V": -0.76, "spread": "0.13 eV (16%)"}, "vibrations": "calculated", "desorption": {"log10_prefactor_per_second_at_250_C": 16.4, "log10_rate_constant_per_second": {"r²SCAN+rVV10": [8.0, 9.6, 10.7], "rev-vdW-DF2": [8.3, 10.9], "optB88-vdW": [6.9, 8.8], "HSE06-D3(BJ)": [7.6, 9.3, 10.4], "ωB97M-V": [8.4, 10.9]}}}, "reactions": "None was found, of the sorts that are searched."}}, "inhibitor_layers": {"W(110)": {"form": "a layer of C₅H₄N from pyridine, held by N–W and C–W bonds (pyridine → C₅H₄N* + ½ H₂)", "molecules_in_the_cell": 7, "molecules_per_nm2": 4.7, "height_Å": 5.1, "bonds_to_the_face": {"N–W": {"for_each_molecule": 1.6, "mean_Å": 2.21}, "C–W": {"for_each_molecule": 2.1, "mean_Å": 2.31}}, "share_of_the_face_hidden_from_above": 0.95, "widest_opening_from_above_Å": 1.1, "widest_opening_with_one_missing_Å": 2.1, "energy_of_adding_the_first_eV": {"r²SCAN+rVV10": -2.52, "rev-vdW-DF2": -2.24, "optB88-vdW": -2.05, "spread": "0.47 eV (19%)"}, "loss_by_H₂O": {"equation": "C₅H₄N* + H₂O → pyridine + OH*", "doubts": ["Some of these results are doubtful; see the notes after them."], "reaction_energy_with_the_by_product_in_the_gas_eV": {"r²SCAN+rVV10": 0.37, "rev-vdW-DF2": 0.43, "optB88-vdW": 0.53, "spread": "0.16 eV (43%)"}, "vibrations": "calculated", "notes_on_the_results": {"doubts": ["Its path passes through a minimum at -1.53 eV in r²SCAN+rVV10, and its rate includes the wait there, with another state's vibrations standing in for that minimum's.", "The layer is crowded, in that its weakest molecule gains 1.6 eV less than a lone one in r²SCAN+rVV10. Any one molecule's loss can relieve that, so a fast loss may only thin the layer."]}}}, "hydroxylated Si₃N₄": {"no_layer": "No layer was built, since by r²SCAN+rVV10 the whole molecule leaves within a second even at 100 °C, and no reaction that was found would leave a lasting product within an hour at 1 kPa and up to 400 °C."}}, "precursor_on_a_full_layer": {"W(110)": {"cell": "1.48 nm², with 154 atoms in the slab and its layer, 2×2 k-points and a cutoff of 510 eV", "whole_molecule": {"held_by": "no bond or hydrogen bond, going by distances", "shortest_distances_Å": {"its H to an inhibitor's H": 2.14}, "height_of_its_Hf_above_the_undisturbed_layer's_highest_heavy_atom_Å": 3.8, "bader_charge_of_the_bound_molecule_e": 0.01, "binding_energy_eV": {"r²SCAN+rVV10": -0.69, "rev-vdW-DF2": -0.58, "optB88-vdW": -0.85, "spread": "0.27 eV (39%)"}, "vibrations": "estimated", "desorption": {"log10_rate_constant_per_second": {"r²SCAN+rVV10": [12.2, "at once", "at once"], "rev-vdW-DF2": ["at once", "at once", "at once"], "optB88-vdW": [10.4, 12.0, "at once"]}}}, "fastest_reaction_by_r²SCAN+rVV10_at_250_C": {"equation": "Hf(NMe₂)₄ → C₈H₂₃HfN₄* + H*, by C–H scission", "doubts": ["Some of these results are doubtful; see the notes after them."], "sort": "scission of one of its C–H bonds", "lengths_at_its_top_Å": {"C–H, parting": 1.66}, "barrier_eV": {"r²SCAN+rVV10": 2.18, "rev-vdW-DF2": 2.34, "optB88-vdW": 2.39, "spread": "0.21 eV (10%)"}, "top_eV": {"r²SCAN+rVV10": 1.49, "rev-vdW-DF2": 1.77, "optB88-vdW": 1.54, "spread": "0.28 eV (19%)"}, "reaction_energy_eV": {"r²SCAN+rVV10": 0.72, "rev-vdW-DF2": 0.92, "optB88-vdW": 0.67, "spread": "0.25 eV (35%)"}, "vibrations": "estimated", "log10_prefactor_per_second_at_250_C": 9.1, "notes_on_the_results": {"doubts": ["By r²SCAN+rVV10 at 250 °C its H could return within a second, so its rate holds only if that H is carried off.", "The search moved inhibitors by up to 1.6 Å across the face, and the energies include that. No barrier to those moves was calculated, so the layer may block more than this shows."]}}, "log10_rate_of_the_fastest_reaction_per_site_per_second": {"r²SCAN+rVV10": [-22.7, -19.6, -17.4], "rev-vdW-DF2": [-26.0, -22.3, -19.6], "optB88-vdW": [-23.4, -20.1, -17.8], "spread": [3.3, 2.7, 2.2]}, "other_reactions": [{"equation": "Hf(NMe₂)₄ → Hf(NMe₂)₃* + NMe₂*", "doubts": ["Its way in between the inhibitors wasn't followed all the way from the gas, and may have a higher point.", "Some of these results are doubtful; see the notes after them."], "r²SCAN+rVV10": {"top_eV": 2.4, "reaction_energy_eV": 1.28}, "notes_on_the_results": {"doubts": ["Its saddle wasn't followed down to the reactants and the products.", "The search moved inhibitors by up to 2.4 Å across the face, and the energies include that. No barrier to those moves was calculated, so the layer may block more than this shows."]}}]}}, "precursor_on_a_layer_with_one_molecule_missing": {"W(110)": {"cell": "1.48 nm², with 144 atoms in the slab and its layer, 2×2 k-points and a cutoff of 510 eV", "doubts": ["Some of these results are doubtful; see the notes after them."], "whole_molecule": {"held_by": "no bond or hydrogen bond, going by distances", "shortest_distances_Å": {"its H to an inhibitor's H": 2.19}, "height_of_its_Hf_above_the_undisturbed_layer's_highest_heavy_atom_Å": 2.6, "bader_charge_of_the_bound_molecule_e": 0.0, "binding_energy_eV": {"r²SCAN+rVV10": -0.77, "rev-vdW-DF2": -0.63, "optB88-vdW": -0.97, "spread": "0.34 eV (44%)"}, "vibrations": "estimated", "desorption": {"log10_prefactor_per_second_at_250_C": 19.1, "log10_rate_constant_per_second": {"r²SCAN+rVV10": [11.2, 12.7, "at once"], "rev-vdW-DF2": [12.9, "at once", "at once"], "optB88-vdW": [8.9, 10.9, 12.2], "spread": [4.0, null, null]}}}, "fastest_reaction_by_r²SCAN+rVV10_at_250_C": {"equation": "Hf(NMe₂)₄ → C₈H₂₃HfN₄* + H*, by C–H scission", "doubts": ["Some of these results are doubtful; see the notes after them."], "sort": "scission of one of its C–H bonds", "lengths_at_its_top_Å": {"C–H, parting": 1.66}, "vibrations": "estimated", "notes_on_the_results": {"doubts": ["By r²SCAN+rVV10 at 250 °C its H could return within a second, so its rate holds only if that H is carried off.", "The search moved inhibitors by up to 3.1 Å across the face, and the energies include that. No barrier to those moves was calculated, so the layer may block more than this shows."]}}, "other_reactions": [{"equation": "Hf(NMe₂)₄ → Hf(NMe₂)₃* + NMe₂*", "doubts": ["Some of these results are doubtful; see the notes after them."], "notes_on_the_results": {"doubts": ["The search took the layer to a lower form. Relaxed alone in r²SCAN+rVV10, it lies 0.18 eV lower for the reaction's top, and that energy counts from it. No barrier to the layer's change was calculated.", "The search moved inhibitors by up to 2.2 Å across the face, and the energies include that. No barrier to those moves was calculated, so the layer may block more than this shows."]}}], "notes_on_the_results": {"doubts": ["The search took the layer to a lower form. Relaxed alone in r²SCAN+rVV10, it lies 0.38 eV lower for the bound precursor, and that energy counts from it. No barrier to the layer's change was calculated."]}}}, "comparison": {"about": "These are calculated steps on ideal slabs, and no forecast of whether or where a film grows, even where the methods agree. A rule that we built on such steps called 22 of 50 published cases of selective deposition rightly (44%), where always saying “no selectivity” gets 25. What follows comes from the same states as the rates above. The precursor's uptake is how often an empty site gains it for at least a second. Where the bound molecule stays that long, every collision is assumed to count, less any that a calculated saddle before that state turns back. Otherwise it's the collisions times the chance of its likeliest reaction that leaves its central atom there. It has a range where a product can fall back or carry that atom off, or where the whole molecule, if it ignored its neighbours, would fill most sites but leaves within a second, as the further step that uses that state up takes a second or no time. Where r²SCAN+rVV10 has a by-product leave within that second, its calculated exit is the further step, and gives no range. By our own criterion the inhibitor stays where a lone molecule takes the layer's form within 100 s at 100 Pa, and then can't return to the gas within a second. A form that loses an H to a metal, or an acidic one to a bare metallic nitride's N or a metal's adsorbed O (whose hop to the metal is assumed), stays instead unless it's over 0.2 eV uphill in free energy, with that H adsorbed or gone as H₂ at 0.1 Pa, and always where we lack the H's energy. The layer is then taken to be complete, unless heat removes one of its molecules, or takes one over the top of a scission on a metal (other than a β hydrogen's), within a second, which may only thin it, and the precursor then has no rate. Nor has it where a form that wouldn't last crosses such a top, or loses one of two fragments other than H, sooner than it returns to the gas. Otherwise, where no form stays the surface is taken to be clean, though a few molecules may still break there, and where only another form does, whose layer wasn't calculated, the precursor has no rate. A layer is full by our own cut-off on what a further molecule gains, and a missing molecule's site is as it was before the inhibitor came. Further bonds, cross-links and reactions of a molecule's leftover ligands are left out, and only a few sorts of loss were searched. A form that has given off a by-product is assumed not to return, though on a hydroxylated oxide it might, by taking a neighbouring OH's proton.", "the_inhibitor's_fate": {"W(110)": {"note": "These leave out its decomposition, which has no calculated rate.", "r²SCAN+rVV10": ["stays unless it decomposes", "stays unless it decomposes", "stays unless it decomposes"], "rev-vdW-DF2": ["stays unless it decomposes", "stays unless it decomposes", "stays unless it decomposes"], "optB88-vdW": ["stays unless it decomposes", "stays unless it decomposes", "stays unless it decomposes"]}, "hydroxylated Si₃N₄": {"r²SCAN+rVV10": ["doesn't stay", "doesn't stay", "doesn't stay"], "rev-vdW-DF2": ["doesn't stay", "doesn't stay", "doesn't stay"], "optB88-vdW": ["doesn't stay", "doesn't stay", "doesn't stay"], "HSE06-D3(BJ)": ["doesn't stay", "doesn't stay", "doesn't stay"], "ωB97M-V": ["doesn't stay", "doesn't stay", "doesn't stay"]}}, "log10_of_the_precursor's_uptake_on_W(110)_over_that_on_hydroxylated Si₃N₄": {"without the inhibitor": {"r²SCAN+rVV10": [0.0, 0.0, 0.1], "rev-vdW-DF2": [0.0, 0.0, 0.3], "optB88-vdW": [0.0, 0.0, 0.0], "spread": [0.0, 0.0, 0.3]}}, "at_250_C": {"the inhibitor": "By r²SCAN+rVV10, on W(110) the inhibitor stays unless it decomposes, and on hydroxylated Si₃N₄ it doesn't stay. On W(110) H₂O removes a better-held molecule of the layer in about 10^1 s (C₅H₄N* + H₂O → pyridine + OH*, +0.4 eV), which may only thin it, as it's crowded. What that leaves can differ from the calculated gap. On W(110) no rate is given for the layer's loss by heat.", "without the inhibitor": "By r²SCAN+rVV10, on W(110) the precursor binds by 4.0 eV and stays, and is assumed to be taken up at every collision, which is an upper limit, as any barrier on its way in is left out. On hydroxylated Si₃N₄ the precursor is taken up by reacting (O–H* + Hf(NMe₂)₄ → O–Hf(NMe₂)₃* + HNMe₂), at about 10^4 s⁻¹. Its calculated uptake is within tenfold on the two by all 3 methods. It's over 1 s⁻¹ on both by all 3 methods."}}, "run_times": {"about": "Measured hours of all the calculations that this pair draws on, most of which other records share. A card is a GPU.", "programs": ["dft", "dft", "PET-MAD-S 1.6.0", "simple-dftd3 1.7"], "r²SCAN+rVV10": {"core_hours": 1086.24}, "rev-vdW-DF2": {"core_hours": 154.0}, "optB88-vdW": {"core_hours": 148.11}, "HSE06-D3(BJ)": {"core_hours": 0.24, "card_hours": 0.05}, "ωB97M-V": {"core_hours": 0.54, "card_hours": 0.12}, "searches, and other runs": {"core_hours": 472.56, "card_hours": 0.23}}}